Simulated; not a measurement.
{"formula": "Ag4P3Se4", "space_group": "P-1", "property": "band gap under pressure", "method": {"name": "r²SCAN, from cells of slightly less and more volume with the shape and atoms relaxed, at 0 K", "program": "dft", "known_error": "In our tests of r²SCAN on nine mostly stiff crystals without moments, the gap's dE/d ln V was on average 1.0 eV from the measured one and its dE/dP 7 meV per GPa, though a soft crystal's error per GPa can be many times that."}, "notes": ["The remaining notes are on the crystal's structure and ground state.", "r²SCAN puts Cu's and Ag's filled d levels too high, so such a compound's gap is typically 0.6 to 1.1 eV too narrow, and can close."], "caution": "Some of these results are doubtful; see the notes after them.", "values": {"gap_slope_with_pressure_meV_per_GPa": 18.4, "gap_slope_with_log_volume_eV": -0.54, "least_direct_gap_slope_with_log_volume_eV": null, "hydrostatic_bulk_modulus_GPa": 29.2}, "structure": {"cell": {"a": 6.623, "b": 7.44, "c": 11.425, "alpha": 74.45, "beta": 75.94, "gamma": 76.26}, "sites": [["Ag", "2i", 0.0812, 0.3862, 0.2249], ["Ag", "2i", 0.2803, 0.7485, 0.7963], ["Ag", "2i", 0.3528, 0.4261, 0.3858], ["Ag", "2i", 0.3617, 0.0083, 0.227], ["P", "2i", 0.1612, 0.9345, 0.4549], ["P", "2i", 0.346, 0.1028, 0.5108], ["P", "2i", 0.4274, 0.468, 0.9301], ["Se", "2i", 0.2073, 0.6371, 0.5733], ["Se", "2i", 0.2306, 0.2453, 0.0305], ["Se", "2i", 0.2518, 0.1031, 0.7121], ["Se", "2i", 0.2825, 0.6789, 0.1827]], "relaxed_in": "r²SCAN", "starting_structure": "a guess, made by putting other elements into another crystal's structure, and relaxing or resizing it with learned potentials"}, "ground_state": {"method": "r²SCAN", "program": "dft", "energy_above_hull_meV_per_atom": 0, "band_gap_eV": 1.4, "magnetic_order": "none"}, "notes_on_the_results": {"notes": ["With 2% less and more volume (steps of 0.02 in ln V), and the shape and atoms relaxed, the pressure changes by +0.62 and −0.55 GPa, which is a bulk modulus of 29.2 GPa. Each 1% of volume changes a by 0.34%, b by 0.37% and c by 0.38%, and the angles too.", "The r²SCAN gap changes by +7 meV when squeezed and by −14 meV when stretched, so dE/d ln V is −0.54 eV and dE/dP is 18.4 meV per GPa. The two sides differ, so that slope is rough.", "The least direct gap changes by +31 meV when squeezed and by −48 meV when stretched. Those make no single slope. The squeezed side alone gives a dE/d ln V of −1.54 eV and the stretched side −2.38, and neither counts as a result.", "A slope of under 1 eV in the volume is within the method's error, so even its sign is unsure."]}, "run_times": {"this_property": ["r²SCAN relaxation in a fixed cell, 11 runs (22 atoms, 90 k-points): from 43 s (4 steps) to 3.3 min (7 steps) on 16 vCPUs, summing to 15 min.", "r²SCAN single point with band energies, 3 runs (22 atoms, 18 k-points): from 15 s (bands at 43 k-points) to 26 s (bands at 64 k-points) on 16 vCPUs (AMD EPYC), summing to 60 s.", "Together these used 4.1 vCPU-hours."]}}